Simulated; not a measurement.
{"film": "amorphous In–Ga–Zn oxide (In:Ga:Zn = 1:1:2)", "defect": "an oxygen vacancy", "method": "Plane-wave PAW DFT in VASP 6.6.1, with the potentials In_d, Ga_d_GW, Zn, O and H, at 450 eV, in a periodic amorphous cell of about 72 metal atoms, made self-consistent at the one k-point (¼, ¼, ¼). Each run begins with a rough one in PBEsol, which in a charged cell gives a BRMIX warning, as it starts from neutral atoms. Every run is a single point at a structure that r²SCAN relaxed in our DFT code, in a cell that a learned potential had quenched. A defect's structure is a minimum from a search about one site. It needn't be the lowest there, nor its charge the stable one. The cell has one defect for about 100 O, and a uniform background cancels any charge. Its O are matched to the perfect film's by the least movement, which also names any vacant site, and a distance from the defect is from the nearest of that site and its H. r²SCAN and LAK are meta-GGAs, and HSE06 is a screened hybrid. A shift is a core electron's binding energy, as XPS sees it, less its element's mean in the perfect cell. An initial-state shift has no hole, and is that of the depth of r²SCAN's 1s level, for the metals too. A shift with the hole comes from the cost in total energy of taking an electron from one atom's O 1s, In 3d, Ga 2p or Zn 2p shell and out of the cell, while the valence electrons relax, without spin, and the atoms and the other core electrons are held. That cost less the 1s level's depth is set against its mean over eight O, or two atoms of that metal, drawn at random from the perfect cell, and the difference is added to the initial-state shift. A defect's cell is aligned with the perfect one on the levels of the half of the atoms that lie furthest from the defect. The atoms described are any hydroxyl's O, the nearest metal to any H on metal and, where electrons are trapped, the nearby metal or pair of metals whose spheres gain most s electrons in r²SCAN. Beside an H, those must also match the metals that hold the electrons in our DFT code. If that leaves no O or no metal, the most changed one is added, which is that within 4 Å whose 1s level the defect moves most, up or down. In, Ga and Zn count as bonded to O within 2.65, 2.35 and 2.5 Å, and to H within 2.45, 2.2 and 2.25, and H to O within 1.3.", "film's_making": "The film is modelled by 8 cubic, periodic and stoichiometric cells of 162 atoms, with no surface and no hydrogen of their own. A learned potential cooled each from a melt, at 30 K/ps from 1,900 to 700 K, at no pressure. Most compositions were cooled more slowly, but those like this one then tend to crystallise. r²SCAN relaxed the cells to zero pressure, though a cube keeps a shear stress of about 1 GPa, and aged them: it put a vacancy (neutral, and +2) or a proton at each O, or a hydride beside each metal atom, relaxed, undid that and relaxed again, and kept any form that was over 0.04 eV lower with no O–O or metal–metal bond. A wider search can still find lower ones. A sputtered or ALD film isn't made so, and its structure may differ.", "known_errors": "An initial-state shift can have the wrong sign beside a defect: in our first 450 or so defects, r²SCAN's hole added 0.4 to 1.0 eV at a hydroxyl, and took 0.3 to 1.0 eV from a metal with trapped electrons, 0.2 ± 0.1 from a hydride's metal and 0.1 ± 0.2 from an O beside a vacancy. Beside a charged defect that was alone, with no free carriers, the shifts would be roughly 0.2 eV higher for each positive charge and lower for each negative one, which can be 100% of them, and that isn't added. The few drawn atoms leave the zero of the shifts with a hole unsure by about 0.04 eV, or 8% of a shift of 0.5 eV. In five defects' cells, a cutoff of 600 eV or four k-points moved r²SCAN's shifts by at most 0.01 eV, or 2% of their mean size. Between gases, such shifts were within about 5% of those of PySCF with all electrons, though each metal had only two or three gases. No larger cell was tried, and no second code has repeated a film.", "lab_check": "Against hydroxyls' measured O 1s shifts in eight crystalline hydroxides and oxyhydroxides, r²SCAN's were 14% (0.16 eV) off on average, mostly too small, which passes our bar of 25%. LAK's and HSE06's were 12% off. In amorphous InGaZnO₄, ZnGa₂O₄ and ZnAl₂O₄, seven separations of O 1s from a metal's line, less the same in that metal's own oxide, were 92% (0.23 eV) off in r²SCAN, which misses that bar, though the sources themselves scatter by 0.1 to 0.3 eV. The shifts of metal–metal bonds in GaSe and InSe had the right sign and were 33% too small, but are too few for a test. No shift at a vacancy or a hydride was checked.", "series": "XPS shifts: oxygen vacancies in amorphous In–Ga–Zn oxide (In:Ga:Zn = 1:1:2)", "cell": {"name": "cell 6, site 122", "atoms_with_no_defect": "In18 Ga18 Zn36 O90", "side_Å": 12.8, "film's_density_g/cm³": 5.67}, "charge": "+2", "metals_about_the_vacant_site_in_the_perfect_film": "In4", "atoms_within_4_Å_of_the_defect_or_described_below,_by_their_numbers_in_this_cell,_xyz_in_Å": "the vacant site: 0.00 0.00 0.00; O 72: 1.15 1.22 0.15; In 8: -0.01 1.71 -1.54; In 16: 0.52 -0.52 2.29; In 3: 2.32 -0.42 -0.64; O 118: -1.35 0.23 -2.22; O 157: 1.99 -1.48 1.19; Zn 37: -0.01 -1.28 -2.48; O 75: 1.36 0.22 -2.52; O 100: -1.32 -2.33 -1.18; O 94: -1.61 2.46 -0.16; O 89: -0.62 -2.50 1.60; O 151: -1.42 0.15 2.73; O 102: 1.43 -2.58 -1.22; In 17: -2.69 1.34 1.39; Ga 27: -0.08 -3.32 -0.11; Ga 23: 2.52 1.90 1.33; In 5: -3.02 -1.19 -1.11; O 139: 1.80 1.15 2.81; O 135: -3.35 -0.67 0.92; Zn 55: -2.27 -1.72 2.27; O 137: 3.75 0.62 0.71", "about_this_form": ["The film doesn't go back once this defect is undone, so its changes include a lasting rearrangement."], "atoms": [{"line": "O 1s of atom 72", "is": "the most changed O within 4 Å", "neighbours_(and_how_many_O_each_metal_has)": "Ga at 1.94 Å (4 O), In at 2.10 Å (5 O), In at 2.16 Å (6 O)", "from_the_defect_Å": 1.68, "in_the_perfect_film": "Ga at 1.89 Å (4 O), Zn at 2.01 Å (4 O), Zn at 2.03 Å (5 O), In at 2.12 Å (6 O)", "moved_from_there_Å": 1.35, "initial-state_shift_in_r²SCAN_eV": 0.04, "of_which_the_change_from_the_perfect_film_eV": 0.29, "shift_with_the_hole_eV": {"r²SCAN": -0.04, "LAK": 0.0, "HSE06": -0.01}}, {"line": "Zn 2p of atom 37", "is": "the most changed metal within 4 Å", "neighbours": "O at 1.97, 2.03, 2.03, 2.12 and 2.31 Å; nearest metal Zn at 2.99 Å", "from_the_defect_Å": 2.79, "in_the_perfect_film": "O at 1.92, 2.02, 2.04 and 2.15 Å; nearest metal In at 2.95 Å", "moved_from_there_Å": 0.28, "initial-state_shift_in_r²SCAN_eV": 0.24, "of_which_the_change_from_the_perfect_film_eV": -0.39, "shift_with_the_hole_eV": {"r²SCAN": 0.3, "LAK": 0.35, "HSE06": 0.32}}], "other_atoms_within_4_Å": {"columns": "the atom (and its neighbours), its distance from the defect in Å, its initial-state shift in r²SCAN, and the change in that from the perfect film, in eV", "rows": ["In 8 (5 O, was 6 O) 2.30 0.25 0.13", "In 16 (5 O, was 6 O) 2.41 0.05 0.37", "In 3 (6 O) 2.44 0.19 -0.11", "O 118 (In2Zn2) 2.61 0.05 -0.06", "O 157 (In2Zn2) 2.75 -0.08 0.29", "O 75 (In2Zn2) 2.87 0.30 -0.19", "O 100 (InGaZn2) 2.92 0.16 0.15", "O 94 (In2Zn2) 2.94 0.58 0.24", "O 89 (InGaZn2) 3.03 -0.07 0.19", "O 151 (In3Zn) 3.08 0.44 0.19", "O 102 (InGaZn3, was InGaZn2) 3.19 0.37 0.20", "In 17 (5 O) 3.31 0.54 -0.03", "Ga 27 (5 O) 3.32 0.35 0.20", "Ga 23 (4 O) 3.43 -0.07 0.11", "In 5 (6 O, was 5 O) 3.43 0.48 -0.01", "O 139 (InGaZn) 3.53 -0.46 -0.02", "O 135 (In2Zn2) 3.54 0.49 -0.01", "Zn 55 (4 O) 3.64 -0.07 -0.02", "O 137 (InGaZn2) 3.87 -0.08 -0.20"]}, "initial-state_shifts_in_r²SCAN_of_the_cell's_89_O": {"mean_change_from_the_perfect_film_of_the_12_within_4_Å_eV": 0.09, "greatest_eV": {"here": 1.36, "at_the_same_sites_in_the_perfect_film": 1.36}, "number_over_+0.8_eV": {"here": 3, "at_the_same_sites_in_the_perfect_film": 3}}, "rough_addition_to_the_shifts_beside_the_defect_if_it_were_alone,_with_no_background_or_free_carriers,_as_a_point_charge_in_the_film's_calculated_static_permittivity_eV": 0.45, "mean_seconds_for_one_hole_on_16_vCPUs,_with_the_last_two_starting_from_r²SCAN's_orbitals": {"the start in PBEsol": 1088, "r²SCAN": 1674, "LAK": 1783, "HSE06": 3648}, "run_times": ["r²SCAN ground state, with core levels and field gradients, in VASP, 2 runs (161 to 162 atoms): 575 to 817 s each on 16 vCPUs (AMD EPYC).", "single points with a core hole in r²SCAN, then LAK, then HSE06, in VASP, 2 runs (161 atoms): 3,810 to 12,579 s each on 16 vCPUs (AMD EPYC, Intel Xeon).", "LAK ground state, with core levels and field gradients, in VASP (161 atoms): 728 s on 16 vCPUs (AMD EPYC).", "HSE06 ground state, with core levels and field gradients, in VASP (161 atoms): 3,162 s on 16 vCPUs (AMD EPYC)."]}